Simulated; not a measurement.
{"formula": "Rb2La2PaS6", "space_group": "C2/m", "property": "orbital make-up of the electronic states", "method": {"name": "r²SCAN+rVV10, with Löwdin's projections of the states", "program": "our DFT code", "known_error": "In our tests on 61 crystals, our DFT code and VASP agreed within 0.05 eV on a centre and 1 point on a share nine times in ten, but another choice of orbitals often changes a share by 10 to 60% of itself, and typically moves a centre by 0.1 eV, or by 0.3 for an early metal's d and 0.7 for a metal's p."}, "notes": ["Our DFT code projects the states on free atoms' orbitals, made orthogonal by Löwdin's method, and our own script averages over energy, so counts and shares are approximate.", "A shell's centre is the mean energy of the middle 80% of its filled states, over all its element's atoms, and its marks are the means around their 10% and 90% points. Its count includes its share of the bonds, so a formally empty shell has one too.", "Energies are from the valence-band top, and states are counted down to −12 eV, or −17 for Rb 4p, La 5d, Pa 6d and S 3p. A shell may have gaps between its marks, so its centre is a mean and needn't be a level. Weight in a distant band can pull a mark far out, and the centre too.", "In reality the 5f states of Pa are much changed by spin–orbit coupling and by correlation, which are left out, so their figures are only a rough guide.", "The shares of the highest filled and the lowest empty state are means over any states that are degenerate with them. Those within 0.3 eV can differ, since a flatter band nearby can outweigh that state.", "The rest of the states lies in shells that aren't named, such as most elements' outer s, or in no orbital, as between the atoms. Most metals' empty p shells aren't projected on, so their neighbours' counts and shares take in part of that weight.", "The d shells of La and Pa are wide enough to take in part of the neighbours' states, so their weight in the filled states can be too high.", "The f shell of La is empty in the free atom, so its count is mixed in from other states, and its weight in the filled states depends much on the projection.", "r²SCAN puts the empty f levels of La too low, so their share of the lowest empty states can be too high.", "These states are calculated without spin–orbit coupling, which would split Rb 4p.", "The remaining notes are on the crystal's structure and ground state.", "Few compounds of Pa have been made, so a missing competing phase is likelier than usual.", "A partly filled 5f shell has several states in r²SCAN, and a calculation can end in one that is up to 0.1 eV per atom above the lowest, with another gap and another ranking of the magnetic orders.", "r²SCAN puts the filled 5f levels of protactinium too high and the empty ones too low, so the real gap may be much wider than r²SCAN's.", "With spin–orbit coupling a gap in r²SCAN+rVV10 is usually too narrow, so it needn't be nearer the real one than the gap without.", "r²SCAN+rVV10 can choose the wrong magnetic order, or give one to a crystal that really has none."], "caution": "The crystal's structure or ground state is in some doubt; see the notes after the results.", "structure": {"cell": {"a": 7.33, "b": 12.583, "c": 8.069, "beta": 107.76}, "sites": [["Rb", "4g", 0, 0.17, 0], ["La", "4h", 0, 0.3345, 0.5], ["Pa", "2c", 0, 0, 0.5], ["S", "4i", 0.2489, 0, 0.3069], ["S", "8j", 0.2228, 0.1606, 0.6924]], "relaxed_in": "r²SCAN+rVV10", "starting_structure": "a calculated one from the Alexandria database"}, "values": {"filled_shells": {"Rb 4p": {"electrons_per_atom": 6.0, "centre_eV": -12.01, "lower_mark_eV": -12.5, "upper_mark_eV": -11.8}, "La 5d": {"electrons_per_atom": 1.7, "centre_eV": null, "lower_mark_eV": null, "upper_mark_eV": -3.0}, "La 4f": {"electrons_per_atom": 0.2, "centre_eV": -2.83, "lower_mark_eV": -3.9, "upper_mark_eV": -2.4}, "Pa 6d": {"electrons_per_atom": 2.3, "centre_eV": null, "lower_mark_eV": null, "upper_mark_eV": -3.3}, "Pa 5f": {"electrons_per_atom": 1.8, "centre_eV": -1.3, "lower_mark_eV": -3.2, "upper_mark_eV": 0.0}, "S 3p": {"electrons_per_atom": 4.7, "centre_eV": -3.33, "lower_mark_eV": -4.3, "upper_mark_eV": -2.6}}, "shares_within_0.3_eV_of_the_valence_band_top_percent": {"Pa 5f": 95, "La 5d": 3, "S 3p": 1, "La 4f": 1, "the rest": 1}, "shares_within_0.3_eV_of_the_conduction_band_bottom_percent": {"Pa 5f": 45, "La 5d": 31, "S 3p": 6, "Pa 6d": 6, "La 4f": 4, "the rest": 8}, "shares_of_the_highest_filled_state_percent": {"Pa 5f": 99, "La 4f": 1}, "shares_of_the_lowest_empty_state_percent": {"La 5d": 53, "Pa 6d": 19, "S 3p": 12, "the rest": 16}, "other_spins_edge_below_the_valence_band_top_eV": 2.29, "other_spins_edge_above_the_conduction_band_bottom_eV": 0.08, "top_and_bottom_have_opposite_spins": false}, "ground_state": {"method": "r²SCAN+rVV10", "program": "our DFT code", "energy_above_hull_meV_per_atom": 42, "magnetic_order": "ferromagnetic", "kind_of_order_is_decided_in_this_method": false}, "notes_on_the_results": {"notes": ["Part of La 5d lies far down, among the s bands, which pull its lower mark down to −12.8 eV, and can pull its centre too, which comes out at −4.57 eV, so neither is given as a value.", "Part of Pa 6d lies far down, among the s bands, which pull its lower mark down to −13.2 eV, and can pull its centre too, which comes out at −5.30 eV, so neither is given as a value.", "The highest energy at which Rb 4p holds most of the states is −11.69 eV, and the next band begins 6.85 eV above that.", "The remaining notes are on the crystal's structure and ground state.", "The ground state's moments on protactinium are the spins alone, without the orbital moments that spin–orbit coupling brings. The real moments on protactinium, and their order, may be quite different, or they may vanish.", "The magnetic order is undecided, since the lowest states are too close to rank with confidence."]}, "run_times": {"this_property": ["Our DFT code, r²SCAN+rVV10 single point with density of states (11 atoms, 100 k-points, 648-point k-mesh for the density of states, spin-polarised): 43 s on 16 vCPUs (AMD EPYC)."]}}